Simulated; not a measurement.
{"formula": "Cs2Mn2Cl7", "space_group": "Cmmm", "property": "band gap", "method": {"name": "HSE06, without phonons or spin–orbit coupling", "program": "dft", "known_error": "In our tests HSE06 left no gap in two magnets that are measured to have one of about 1 eV or more."}, "notes": ["The calculation keeps the crystal's symmetry, so it could miss a gap that needs orbitals or charges to order, or atoms to pair.", "The remaining notes are on the crystal's structure and ground state.", "r²SCAN+U+rVV10 can choose the wrong magnetic order, or give one to a crystal that really has none."], "caution": "The crystal's structure or ground state is in some doubt; see the notes after the results.", "structure": {"cell": {"a": 9.172, "b": 15.201, "c": 4.755}, "sites": [["Cs", "4i", 0, 0.2998, 0], ["Mn", "4h", 0.2305, 0, 0.5], ["Cl", "2c", 0.5, 0, 0.5], ["Cl", "4g", 0.2025, 0, 0], ["Cl", "8q", 0.1989, 0.1503, 0.5]], "relaxed_in": "r²SCAN+U+rVV10 (U = 1.7 eV on Mn)", "starting_structure": "a calculated one from the Alexandria database"}, "values": {"band_gap_eV": 0.0, "sizes_of_the_largest_moments_within_atomic_spheres_μB": {"Mn": 4.07}}, "ground_state": {"method": "r²SCAN+U+rVV10", "program": "dft", "energy_above_hull_meV_per_atom": 103, "band_gap_eV": 0.0, "magnetic_order": "antiferromagnetic"}, "notes_on_the_results": {"notes": ["The remaining notes are on the crystal's structure and ground state.", "Another structure of this formula, one from Alexandria in space group C2/m, lies 55 meV per atom below the crystal.", "The crystal comes out as a metal with its U, which suits insulators: a U favours moments, and an order of charges or orbitals that would open a gap can be missed."]}, "run_times": {"this_property": ["HSE06 single point with band energies, 2 runs (22 atoms, 20 k-points, bands at 8 k-points, spin-polarised): 6.2 to 9.3 min each on 32 vCPUs.", "PBEsol+U single point, 2 runs (22 atoms, 6 k-points, spin-polarised): 8 to 12 s each on 4 vCPUs (Intel Xeon 6975P-C).", "PBEsol+U search for the lowest filling of the orbitals (22 atoms, 6 k-points, spin-polarised, light settings): 35 s on 4 vCPUs (AMD EPYC 9R45).", "Together these used 8.3 vCPU-hours."]}}